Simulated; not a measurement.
{"formula": "LiInTe2", "space_group": "I-42d", "property": "relaxed structure and ground state", "method": {"name": "revPBE+D3", "program": "dft", "in_general": "The crystal is relaxed with density functional theory in a plane-wave PAW code, using revPBE+D3, with spin. That is revPBE, a GGA functional, with the D3(BJ) correction for dispersion forces. DFT starts from a learned potential's guess (PET-MAD or PET-OMat) where that lies near the starting structure, and from the starting structure too where the guess goes far. A few collinear magnetic orders are tried wherever a moment survives, and the relaxation keeps the starting symmetry unless such an order lowers it. All this is at 0 K, for perfectly ordered crystals, without zero-point energy, spin–orbit coupling or a Hubbard U.", "caveats": ["Spin–orbit coupling, which is left out, may narrow this gap. In our tests on 257 tellurides, pooled over methods from PBE and r²SCAN to hybrids and G₀W₀, it took 0.2 eV off the gap in the median, and up to 0.6."]}, "values": {"volume_Å3_per_atom": 31.34, "density_g_per_cm3": 4.99, "formation_energy_eV_per_atom": -0.547, "band_gap_eV": 1.65, "least_direct_gap_eV": 1.65, "magnetic_order": "none"}, "structure": {"cell": {"a": 6.317, "c": 12.567}, "sites": [["Li", "4a", 0, 0, 0], ["In", "4b", 0, 0, 0.5], ["Te", "8d", 0.2316, 0.25, 0.125]], "relaxed_in": "revPBE+D3", "starting_structure": "a calculated one from the Materials Project", "before_relaxation": {"space_group": "I-42d", "cell": {"a": 6.487, "c": 12.648}, "sites": [["Li", "4a", 0, 0, 0], ["In", "4b", 0, 0, 0.5], ["Te", "8d", 0.2435, 0.25, 0.125]]}}, "notes_on_the_results": {"notes": ["Relaxed LiInTe₂: space group I-42d, 8 atoms in the primitive cell, 31.34 Å³ per atom, 4.99 g/cm³", "Neighbours: Li has 4 Te at 2.67 Å [LiTe₄ tetrahedron]. In has 4 Te at 2.80 Å [InTe₄ tetrahedron]. Te has 2 Li at 2.67 Å and 2 In at 2.80 Å.", "Formation energy: −0.547 eV per atom, from bcc Li (space group Im-3m), fcc In (space group Fm-3m, not its usual form) and trigonal Te (space group P3_121).", "Magnetism: no moments survive from a start with parallel spins.", "Band gap (revPBE+D3): 1.65 eV, direct, at Γ. Spin–orbit coupling, which is left out, may narrow this gap. In our tests on 257 tellurides, pooled over methods from PBE and r²SCAN to hybrids and G₀W₀, it took 0.2 eV off the gap in the median, and up to 0.6."]}, "run_times": {"this_calculation": ["revPBE+D3 single point, 2 runs (8 atoms): 6 s (32 k-points, spin-polarised) and 7 s (147 k-points) on 4 vCPUs (AMD EPYC).", "revPBE+D3 relaxation (8 atoms, 32 k-points, 5 steps): 6 s on 4 vCPUs (AMD EPYC).", "revPBE+D3 single point with band energies, 2 runs (8 atoms, 36 k-points): 4 s (bands at 3 k-points) and 13 s (bands at 39 k-points) on 4 vCPUs (AMD EPYC).", "s-dftd3, D3 dispersion energies at several volumes (8 atoms): 1 s on 4 vCPUs (Intel Xeon).", "Together these used 2.5 vCPU-minutes."]}}